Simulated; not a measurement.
{"formula": "Li6ReO6", "space_group": "P-1", "property": "magnetic ground state among collinear orders", "method": {"name": "r²SCAN", "program": "dft", "known_error": "On insulators without a U in our tests, it told rightly whether a magnet has a net moment or is an antiferromagnet in 124 of 135, missed measured ordered moments by 0.4 μB on average, and gave an order to 9 of 22 that really have none. Its competing phases and elements may have used any of our builds. Put on one zero, their energies agreed within 0.13 meV per atom in nine of ten, but about one magnetic run in fifty ended in another state."}, "notes": ["The moments are spins alone, and a site's is that within a sphere whose radius is about 0.4 of its atom's shortest bond. That holds only a third to three quarters of a 4d or 5d ion's spin.", "A label such as O2 counts that element's sites, in the structure's order.", "The values with spin–orbit coupling rest on a further run, with no atom moved and the spins started along c. All the others leave it out.", "The magnetic orders were compared without spin–orbit coupling, which is strong on Re, and can change which is lowest."], "caution": "Some of these results are doubtful; see the notes after them.", "values": {"magnetic_order": "ferromagnetic", "kind_of_order_is_decided_in_this_method": false, "net_moment_μB_per_formula_unit": 1.0, "magnetisation_T": 0.096, "site_moments_μB": {"Re": 0.42, "O2": 0.05, "O1": 0.06}, "with_spin_orbit": {"sizes_of_spin_moments_μB": {"Re": 0.41}, "net_spin_moment_μB_per_formula_unit": 0.96}, "without_it_on_the_same_k_points": {"sizes_of_spin_moments_μB": {"Re": 0.42}, "net_spin_moment_μB_per_formula_unit": 1.0}, "list_of_orders_from_another_structure_or_filling": [{"order": "parallel spins", "energy_meV_per_magnetic_atom": 0}, {"order": "spins opposed in all of the Re–Re pairs at 5.01 Å, none at 5.06 Å and none at 5.10 Å", "energy_meV_per_magnetic_atom": 0.4}, {"order": "spins opposed in none of the Re–Re pairs at 5.01 Å, all at 5.06 Å and none at 5.10 Å", "energy_meV_per_magnetic_atom": 1.4}, {"order": "spins opposed in none of the Re–Re pairs at 5.01 Å, none at 5.06 Å and all at 5.10 Å", "energy_meV_per_magnetic_atom": 2.4}]}, "structure": {"cell": {"a": 5.01, "b": 5.06, "c": 5.105, "alpha": 100.94, "beta": 98.07, "gamma": 103.24}, "sites": [["Li", "2i", 0.0936, 0.2905, 0.5797], ["Li", "2i", 0.2785, 0.5926, 0.0932], ["Li", "2i", 0.3952, 0.9085, 0.6862], ["Re", "1a", 0, 0, 0], ["O", "2i", 0.0657, 0.6674, 0.7809], ["O", "2i", 0.2219, 0.9506, 0.3271], ["O", "2i", 0.3184, 0.2193, 0.921]], "relaxed_in": "r²SCAN", "starting_structure": "a calculated one, made by putting other elements into a structure from the Materials Project or the Crystallography Open Database and relaxing it with the learned potential PET-OMat"}, "ground_state": {"method": "r²SCAN", "program": "dft", "energy_above_hull_meV_per_atom": 21}, "notes_on_the_results": {"notes": ["By their coarse meshes of k-points, the list's energies can be several meV off.", "The runs in the list of orders had another structure, spin state or filling of the orbitals than the ground state, so their energies don't measure the coupling of its spins.", "The crystal's relaxation began in space group R-3 with 13 atoms in the primitive cell, and didn't keep that symmetry.", "The magnetic order is undecided, since the lowest states are too close to rank with confidence. One of them has opposed spins and no net moment, and the values are for another.", "This is the lowest state found from 14 collinear starts. The list's distances and energies, per Re, are from rougher runs with fewer k-points, on one structure close to the final one. With the two compared states relaxed and with the full k-points, the best other state lies 0.4 meV per Re higher. The gap depends on the order: in r²SCAN and on the same k-points, another state, with opposed spins and no net moment, has a gap that is 0.14 eV wider. The list leaves out further states, from +6.4 up.", "The starting structure's symmetry leaves electrons in a partly filled degenerate level, so strains that split it were tried too, and led to this state.", "Parallel spins gain 69 meV per Re on leaving the crystal's symmetry, under which the electrons share a degenerate level's orbitals equally. That comes from filling some of those orbitals rather than others, together with the distortion, and mostly from the filling if the atoms hardly move.", "Without a U, the gap in r²SCAN of a compound with moments on an open d shell can be several times too narrow."]}}